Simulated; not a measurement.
{"formula": "CaY2S3", "space_group": "Immm", "property": "band gap", "method": {"name": "HSE06, without phonons or spin–orbit coupling", "program": "dft", "known_error": "In our tests HSE06 closed several narrow gaps, of up to 0.3 eV, and an optical one of 0.75 eV. A zero can also be false where the real crystal has a lower symmetry."}, "notes": ["The calculation keeps the crystal's symmetry, so it could miss a gap that needs orbitals or charges to order, or atoms to pair."], "values": {"band_gap_eV": 0.0}, "structure": {"cell": {"a": 3.92, "b": 5.563, "c": 11.849}, "sites": [["Ca", "2a", 0, 0, 0], ["Y", "4i", 0, 0, 0.3352], ["S", "2d", 0.5, 0, 0.5], ["S", "4j", 0.5, 0, 0.1679]], "relaxed_in": "r²SCAN", "starting_structure": "a calculated one from the Alexandria database"}, "ground_state": {"method": "r²SCAN", "program": "dft", "energy_above_hull_meV_per_atom": 17, "band_gap_eV": 0.0, "magnetic_order": "none"}, "notes_on_the_results": {"notes": ["The remaining notes are on the crystal's structure and ground state.", "The crystal lies 17 meV per atom above another structure of this formula, one built by analogy with a form of CaSm₂S₃, in space group P-3m1."]}, "run_times": {"this_property": ["HSE06 single point with band energies (6 atoms, 135 k-points, bands at 9 k-points): 20 s on 16 vCPUs (Intel Xeon)."]}}